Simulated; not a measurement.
{"formula": "NaMnFeS3", "space_group": "P2_1/m", "property": "Bader charges", "method": {"name": "r²SCAN, with Bader's analysis of the density", "program": "our DFT code", "known_error": "In our tests on over 100 crystals, our DFT code's and VASP's mean charges of an element differed by 0.01 e in the median, and by about 0.3 e at most, in perchlorates, where our DFT code's match a calculation with all the electrons."}, "notes": ["Sites are numbered by element in the order of the structure's list, and are given only where an element's atoms differ by 0.05 e or more.", "A Bader charge is not an oxidation state: in a salt it's usually smaller, and in an alloy it also counts how the atoms share the space.", "Our own script averages the atoms' charges, and gives any maximum of the density on a bond between two like atoms of a non-metal or metalloid to those atoms.", "Electrons between the atoms, as in an electride, count as an atom's unless the density has a maximum there.", "The remaining notes are on the crystal's structure and ground state.", "Without a U, r²SCAN can turn an insulating sulfide or selenide with moments into a metal, as r²SCAN did GaV₄S₈ in our tests, though most such metals had no gap in HSE06 either.", "r²SCAN can give a metal moments that are too large, or that the real one lacks, and can choose the wrong order."], "caution": "The crystal's structure or ground state is in some doubt; see the notes after the results.", "structure": {"cell": {"a": 7.727, "b": 3.554, "c": 9.174, "beta": 103.15}, "sites": [["Na", "2e", 0.1815, 0.25, 0.1975], ["Mn", "2e", 0.644, 0.25, 0.1198], ["Fe", "2e", 0.0933, 0.25, 0.5981], ["S", "2e", 0.126, 0.25, 0.8504], ["S", "2e", 0.5524, 0.25, 0.843], ["S", "2e", 0.7902, 0.25, 0.4973]], "relaxed_in": "r²SCAN", "starting_structure": "a calculated one from the Alexandria database"}, "values": {"mean_charges_e": {"Na": 0.87, "Mn": 1.29, "Fe": 1.03, "S": -1.07}, "charges_of_unlike_sites_e": {"S1": -1.13, "S2": -1.12, "S3": -0.94}, "mean_basin_volumes_Å3": {"Na": 9.7, "Mn": 11.2, "Fe": 11.5, "S": 29.6}}, "ground_state": {"method": "r²SCAN", "program": "our DFT code", "energy_above_hull_meV_per_atom": 40, "magnetic_order": "antiferromagnetic"}, "notes_on_the_results": {"notes": ["The remaining notes are on the crystal's structure and ground state.", "The crystal's relaxation moved far from the starting structure.", "In its magnetic order, a distortion strains the crystal by up to 0.6% and shifts atoms by up to 0.09 Å, which is averaged out in the structure that is given."]}, "run_times": {"this_property": ["Our DFT code, r²SCAN single point with Bader charges (24 atoms, 240 k-points, spin-polarised): 5.2 min on 16 vCPUs (Intel Xeon)."]}}